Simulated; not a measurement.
{"formula": "RbNa2BiF6", "space_group": "R3", "property": "refractive index and optical absorption", "method": {"name": "r²SCAN with spin–orbit coupling, by independent particles, with the shift that would give HSE06's gap without the coupling, and without excitons, local fields or phonons", "program": "dft", "known_error": "In our tests it missed 15 measured gaps of compounds of Tl, Pb or Bi by 0.4 eV on average, mostly too low, and eight refractive indices were 4% too high."}, "notes": ["Each transition is smeared by 0.1 eV, which limits how well an onset is placed.", "The remaining notes are on the crystal's structure and ground state.", "Without spin–orbit coupling, the gap in r²SCAN of a compound of Pb, Bi or Po can be far wider than the real one, as it is in PbTe and Bi₂Te₃.", "With spin–orbit coupling a gap in r²SCAN is usually too narrow, so it needn't be nearer the real one than the gap without."], "structure": {"cell": {"a": 6.12, "c": 15.097}, "sites": [["Rb", "3a", 0, 0, 0], ["Na", "3a", 0, 0, 0.2307], ["Na", "3a", 0, 0, 0.7443], ["Bi", "3a", 0, 0, 0.526], ["F", "9b", 0.0327, 0.3322, 0.8164], ["F", "9b", 0.1232, 0.7416, 0.2953]], "relaxed_in": "r²SCAN", "starting_structure": "a calculated one from the Alexandria database"}, "values": {"refractive_index_at_long_wavelengths": 1.54, "electronic_permittivity": 2.36, "refractive_index_at_589_nm": 1.56, "refractive_index_at_589_nm_by_polarisation": {"across c": 1.57, "along c": 1.54}, "birefringence_at_long_wavelengths": 0.026, "birefringence_at_589_nm": 0.029, "abbe_number": 39, "onset_of_direct_absorption_at_1_per_μm_eV": 5.78, "onset_above_band_gap_eV": 0.04, "onset_of_direct_absorption_at_10_per_μm_eV": 5.78, "direct_absorption_at_589_nm_per_μm": 0, "efficiency_of_an_ideal_solar_cell_0.5_μm_thick_by_direct_absorption_percent": 0.0}, "ground_state": {"method": "r²SCAN", "program": "dft", "energy_above_hull_meV_per_atom": 16, "magnetic_order": "none"}, "notes_on_the_results": {"notes": ["Every transition is moved up by 0.94 eV, which without the coupling would make the least direct gap 6.37 eV, as in HSE06. The coupling narrows r²SCAN's least direct gap by 0.60 eV, to 4.83 eV, which the shift makes 5.78 eV. It narrows r²SCAN's band gap by 0.59 eV, and the same change turns the 6.32 eV in HSE06 into 5.73 eV.", "All polarisations reach 1 per μm together, at 5.78 eV.", "Up to 13 eV, the mean ε₂, smoothed by 0.1 eV, has 5 peaks, of which the lowest in energy and the most prominent are 3.0 at 6.0 eV, 3.0 at 7.5 eV, 3.5 at 8.0 eV and 2.3 at 9.6 eV.", "Without the coupling, by the same functional and shift, absorption would reach 1 per μm at 6.37 eV, which is 0.05 eV above its band gap of 6.32 eV; the spread between polarisations would be 0.23 eV; the index at 589 nm would be 1.54; the Abbe number would be 46.9; a film's efficiency would be 0.0%."]}, "run_times": {"this_property": ["r²SCAN single point (10 atoms, 4×4×4 k-mesh): 7 s on 4 vCPUs (Intel Xeon).", "HSE06 single point with band energies (10 atoms, 3×3×3 k-mesh, bands at 5 k-points): 12 s on 16 vCPUs (AMD EPYC).", "r²SCAN+SOC single point with band energies (10 atoms, 4×4×4 k-mesh, with a search for the band edges over many further k-points): 18 s on 16 vCPUs (AMD EPYC).", "r²SCAN+SOC single point with independent-particle optics (10 atoms, 4×4×4 k-mesh, 16×16×16 k-mesh for the optics, 152 bands): 4.2 min on 16 vCPUs (AMD EPYC).", "r²SCAN single point with independent-particle optics (10 atoms, 4×4×4 k-mesh, 16×16×16 k-mesh for the optics, 76 bands): 77 s on 16 vCPUs (Intel Xeon).", "r²SCAN single point with independent-particle optics (10 atoms, 5×5×5 k-mesh, 76 bands, k·p interpolation between the k-points): 19 s on 4 vCPUs (AMD EPYC).", "Together these used 98 vCPU-minutes."]}}